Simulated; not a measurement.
{"formula": "Sr2MnWO6", "space_group": "C2/m", "property": "phonon spectrum", "method": {"name": "harmonic phonons by finite displacements in r²SCAN+U", "program": "Our DFT code for the forces and phonopy 4.13 for the dynamical matrices, with our own scripts for the force constants, their interpolation and the sums", "known_error": "In our tests of r²SCAN, 11 of 136 crystals with a measured structure had an imaginary mode, and in 7 crystals whose lowest mode was at 20i to 73i cm⁻¹, VASP's lay within 9 cm⁻¹ of it. Those tests had phonopy's usual interpolation, and not this one, which hasn't been tested against measurement. It's least sure for the softest sound waves, which it can make too stiff or too soft, above all in layers, chains or molecules."}, "notes": ["The force constants are from frozen waves at 8 distinct wavevectors, on a superlattice that is at least 11 Å across.", "Its magnetic state has less symmetry than its space group, as has any distortion that comes with it, which can split modes, and where it makes two kinds of one named point, the softer is listed.", "The LO–TO splitting is from Born charges and ε∞ found by perturbation theory in our DFT code with PBEsol+U, on the crystal as relaxed in PBEsol+U, with a U of 3.9 eV on Mn and 6.2 eV on W, so the longitudinal modes and the highest frequency are less sure than the rest.", "The zone's boundary is listed only where a wave doubles the cell.", "A negative frequency is an imaginary one.", "Wavevectors q are in the reciprocal axes of the conventional cell.", "The values leave out spin–orbit coupling.", "The remaining notes are on the crystal's structure and ground state.", "In our tests on oxides of divalent Mn or Ni, the gap in r²SCAN with a U was mostly too narrow, by up to 1.8 eV.", "r²SCAN+U can choose the wrong magnetic order, or give one to a crystal that really has none."], "caution": "Some of these results are doubtful; see the notes after them.", "values": {"has_imaginary_modes": true, "most_imaginary_frequency_cm-1": -63, "most_imaginary_at": "q = (1, 0, 0)", "highest_frequency_cm-1": 823, "optical_frequencies_at_gamma_cm-1": [60, 78, 105, 132, 134, 134, 146, 157, 188, 192, 205, 210, 223, 241, 284, 286, 298, 322, 421, 435, 449, 579, 580, 584, 586, 608, 822], "frequencies_at_zone_boundary_cm-1": {"q = (1, 0, 0)": [-63, 69, 78, 100, 111, 116, 125, 141, 143, 152, 181, 191, 198, 220, 222, 253, 277, 278, 347, 379, 381, 415, 428, 468, 580, 581, 590, 614, 718, 810], "q = (0, 0, 1/2)": [53, 75, 77, 85, 101, 113, 118, 126, 147, 165, 167, 191, 202, 217, 229, 241, 241, 313, 316, 319, 397, 417, 435, 477, 535, 554, 613, 623, 748, 816], "q = (1/2, 1/2, 0)": [56, 70, 78, 98, 103, 122, 134, 139, 158, 164, 176, 206, 221, 222, 234, 240, 260, 270, 327, 348, 404, 412, 428, 452, 540, 549, 615, 628, 748, 813], "q = (1, 0, 1/2)": [66, 66, 86, 97, 99, 99, 112, 117, 158, 163, 172, 181, 206, 218, 229, 244, 269, 284, 307, 334, 403, 423, 443, 467, 539, 546, 616, 618, 750, 816], "q = (1/2, 1/2, 1/2)": [72, 81, 92, 94, 103, 118, 118, 122, 127, 166, 194, 198, 214, 223, 224, 235, 254, 290, 356, 362, 392, 400, 435, 463, 584, 586, 587, 603, 724, 806]}, "dispersion_cm-1": {"(ζ, 0, 0)": {"ζ = 0": [0, 0, 0, 60, 78, 105, 134, 134, 146, 149, 157, 188, 205, 209, 223, 241, 242, 284, 286, 321, 414, 421, 435, 449, 579, 580, 584, 606, 722, 822], "ζ = 1/2*": [-44, 60, 84, 96, 101, 114, 127, 129, 137, 152, 159, 201, 201, 219, 221, 241, 262, 283, 306, 344, 407, 422, 436, 453, 579, 579, 583, 607, 727, 820], "ζ = 1": [-63, 69, 78, 100, 111, 116, 125, 141, 143, 152, 181, 191, 198, 220, 222, 253, 277, 278, 347, 379, 381, 415, 428, 468, 580, 581, 590, 614, 718, 810]}, "(0, ζ, 0)": {"ζ = 0": [0, 0, 0, 60, 78, 132, 134, 134, 139, 146, 157, 191, 196, 210, 223, 230, 252, 286, 298, 322, 398, 421, 435, 449, 579, 580, 586, 608, 721, 822], "ζ = 1/2*": [63, 68, 91, 96, 115, 115, 135, 135, 144, 160, 184, 206, 218, 222, 230, 259, 266, 270, 327, 342, 382, 425, 433, 450, 550, 577, 585, 628, 740, 812], "ζ = 1": [-63, 69, 78, 100, 111, 116, 125, 141, 143, 152, 181, 191, 198, 220, 222, 253, 277, 278, 347, 379, 381, 415, 428, 468, 580, 581, 590, 614, 718, 810]}, "(0, 0, ζ)": {"ζ = 0": [0, 0, 0, 60, 78, 105, 134, 134, 136, 146, 160, 188, 194, 205, 223, 241, 248, 284, 287, 312, 421, 432, 435, 449, 579, 580, 584, 599, 727, 822], "ζ = 1/4*": [34, 51, 81, 98, 104, 115, 119, 122, 136, 136, 144, 195, 203, 211, 223, 249, 251, 293, 299, 313, 412, 424, 435, 465, 552, 564, 604, 614, 735, 822], "ζ = 1/2": [53, 75, 77, 85, 101, 113, 118, 126, 147, 165, 167, 191, 202, 217, 229, 241, 241, 313, 316, 319, 397, 417, 435, 477, 535, 554, 613, 623, 748, 816]}}, "density_of_states": {"bin_width_cm-1": 50, "percent_of_modes": [1, 13, 16, 9, 15, 7, 5, 4, 8, 3, 1, 8, 4, 0, 3, 0, 3], "percent_imaginary": 0.3}, "mean_frequency_cm-1": null, "zero_point_energy_meV_per_atom": null, "vibrational_entropy_J_per_K_mol_atoms": null, "isochoric_heat_capacity_J_per_K_mol_atoms": null}, "measured": ["Measured on Sr2MnWO6 (P21/c): highest zone-centre phonon 830 cm⁻¹ (powder, Raman)."], "structure": {"cell": {"a": 9.806, "b": 5.662, "c": 5.727, "beta": 125.37}, "sites": [["Sr", "4i", 0.2498, 0, 0.7434], ["Mn", "2a", 0, 0, 0], ["W", "2d", 0, 0.5, 0.5], ["O", "4i", 0.2655, 0, 0.1947], ["O", "8j", 0.0382, 0.2618, 0.3047]], "relaxed_in": "r²SCAN+U (U = 1.7 eV on Mn and 3 eV on W)", "starting_structure": "a calculated one from the Alexandria database"}, "ground_state": {"method": "r²SCAN+U", "program": "our DFT code", "energy_above_hull_meV_per_atom": 0, "magnetic_order": "antiferromagnetic"}, "notes_on_the_results": {"notes": ["For the interpolation, each force constant, apart from the dipoles' part, which is summed by Ewald's method, is shared among its pair's periodic images, with weights that fall as the seventh power of their distance, and the shares are then adjusted to meet Born and Huang's conditions of rotational invariance and zero stress. That leaves the modes at the superlattice's own wavevectors as they were calculated.", "There are imaginary modes at 1 of the 8 wavevectors that were calculated. The lowest calculated mode is 63i cm⁻¹ at the zone-boundary point q = (1, 0, 0). It has 56% of its kinetic energy on O and 44% on Sr. O moves furthest. So the crystal would distort at 0 K, unless zero-point motion prevents it. Heat can make such a structure stable, which harmonic phonons can't show.", "The optical frequencies at Γ are without the shift of the longitudinal modes, which takes none above the highest.", "The sums over the modes don't count as values, since they need every mode to be real. With every imaginary mode, which is 0.3% of all, taken as a real one of the same size, the sums over the zone give a mean frequency of 305 cm⁻¹, a zero-point energy of 56.8 meV per atom, and at 298 K an entropy of 24.2 and a heat capacity of 20.2 J/(K·mol of atoms). The lowest gap in the spectrum runs from 477 to 535 cm⁻¹.", "The forces are those of its calculated antiferromagnetic order at 0 K.", "The dispersion's lines are in the reciprocal axes of the conventional cell, and run from Γ up to the wave that doubles the primitive cell. A point with * is interpolated, which is least sure for the lowest branches, and can make a real mode imaginary, or an imaginary one real. At ζ = 0 the longitudinal modes have their shift for that direction. The moments make some equivalent directions unlike. Each line is only one of those, and its indices don't say which."]}, "run_times": {"this_property": ["Our DFT code, r²SCAN+U single point, 151 runs (spin-polarised): from 22 s (20 atoms, 108 k-points) to 3.5 min (40 atoms, 54 k-points) on 16 vCPUs, summing to 2.3 h.", "Our DFT code, PBEsol+U single point (20 atoms, 32 k-points, spin-polarised): 23 s on 4 vCPUs (Intel Xeon).", "Our DFT code, PBEsol+U single point (20 atoms, 168 k-points, spin-polarised): 21 s on 16 vCPUs (AMD EPYC).", "Our DFT code, PBEsol+U relaxation (20 atoms, 32 k-points, spin-polarised, 6 steps): 16 s on 16 vCPUs (AMD EPYC).", "Our DFT code, PBEsol+U single point with band energies, 2 runs (20 atoms, 168 k-points, spin-polarised): 36 s (bands at 59 k-points) and 41 s (bands at 156 k-points) on 16 vCPUs.", "Our DFT code, PBEsol+U DFPT permittivity and Born charges with their ground state (20 atoms, 75 k-points, further k-points of its own for the field's response, spin-polarised): 3.4 min on 16 vCPUs (Intel Xeon).", "phonopy, phonon spectrum and thermal properties from given force constants (10 atoms): 5 s on 4 vCPUs (Intel Xeon).", "phonopy, phonon spectrum and thermal properties from given force constants (10 atoms): 29 s on 1 vCPU (Intel Xeon).", "phonopy, phonon density of states from given force constants (10 atoms): 12 s on 1 vCPU (Intel Xeon).", "phonopy, phonon dispersion from given force constants (10 atoms): 1 s on 1 vCPU (Intel Xeon).", "Together these used 39 vCPU-hours."]}}